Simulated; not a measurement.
{"subject": "Diffusion of P along the Σ7 (321)[-111] symmetric tilt boundary of Mo (bcc)", "series": ["Solutes and the host's own atoms diffusing along the Σ7 (321)[-111] symmetric tilt boundary of Mo (bcc), in which the moving element changes", "Diffusion of P along grain boundaries of Mo (bcc), in which the boundary changes", "Diffusion of P along the Σ7 (321)[-111] symmetric tilt boundary of metals, in which the host changes"], "method": "Plane-wave PAW r²SCAN, at a cutoff of 450 eV, with no spin–orbit coupling, zero-point energy, tunnelling or entropy. The periodic cell has 150 sites and one defect, 9.3 Å from its images. Its size is fixed, as are the atoms at its second boundary, 12.9 Å away. The perfect crystal's cell has 128 sites, and meshes that are about as dense. A learned potential proposed the defect's forms and the hops between them, some of several atoms at once, within about 4.5 Å of the boundary. An optimiser of ours then relaxed on r²SCAN's forces the forms that might be lowest, and the forms and saddles of the lowest routes, aiming at 0.03 eV/Å, on 4 k-points and with a Gaussian smearing of 0.25 eV. Those runs had no spin. For some lesser hop it found only a path that stays under the route's top, and no saddle. Hops in which atoms pass from site to site in a ring round the cell were left out. Each relaxed hop was traced from end to end, in steps that move no atom by more than about 1 Å, so a short one may have no points but its ends and its top. No frequencies were calculated. Each energy is a single point on 26 k-points, with a search for lower electronic states, extrapolated from a smearing of 0.15 eV. There the program solves a few k-points and interpolates to the rest, and the search's trials take a coarser mesh. The other methods are such single points on r²SCAN's deciding structures, on 26 k-points, scaled to their own volume of Mo: PBEsol (300 eV, lengths × 0.9932) and RPBE (300 eV, lengths × 1.008). Lengths, charges and moments are r²SCAN's. A route is a chain of hops that carries P on without end, at least partly along the named direction, and its migration barrier is its highest point over that defect's lowest form. A guest and its vacancy or extra atom travel together, within about half the cell's width, so routes on which they part are left out. Each activation energy counts from the lowest state in its own cell, so where the boundary binds the mover it can have a higher one than the crystal and still carry more. An activation energy adds the cost of forming that defect from the lowest state of P in the same cell, with the host's atoms taken from or given to the perfect crystal.", "known_errors": "In random cases without a gap, a second search, twice as hard and on another potential, changed the easiest direction's value by 0.03 eV on average (2% of the mean value), and by over 0.1 eV in 4 of 32, and the other direction's by 0.02 eV on average (1% of the mean value), and by over 0.1 eV in 3 of 32. In tests, mostly of metals' grain boundaries, a new search in a cell of about twice the area changed the easiest direction's value by 0.15 eV on average (8% of the mean value), and by over 0.1 eV in 7 of 12, and the other direction's by 0.13 eV on average (6% of the mean value), and by over 0.1 eV in 3 of 11. One ordered boundary or interface at 0 K isn't a real one, which is more disordered and has many routes.", "lab_check": "This sort missed its lab check, of activation energies in metals. Differences between guests in one metal were off by 0.41 eV, or 148% of their measured size. Differences between metals' self-diffusion were off by 0.50 eV, or 54% of their measured size. Most guests' measurements are of the triple product, which includes segregation, and were compared with the route's top over the guest in the perfect crystal. The median of three of our higher-energy boundaries stood for a polycrystal. Each was taken in its easiest direction, though a real polycrystal needs the harder ones too.", "clean_boundary": {"method": "r²SCAN", "crystal": "bcc", "sigma": 7, "disorientation_deg": 38.21, "energy_J_m2": 1.988, "excess_volume_A": 0.24, "work_of_separation_J_m2": 4.53, "roomiest_hole_radius_A": 2.08, "roomiest_hole_radius_in_the_bulk_A": 1.76, "repeat_in_coincidence_cells": 1, "found_by": "A search of 2,444 trials on interatomic potentials, ranked by the learned PET-MAD, varied the grains' slide, the boundary's number of atoms and its repeat, at the crystal's composition. r²SCAN relaxed the lowest candidates, and this is the lowest of those that ended soundly, or the simplest that ties with it."}, "in_the_perfect_crystal": [{"defect": "P on a site", "searched": {"PET-MAD": {"starts": 5, "forms": 1}, "r²SCAN": {"forms": 1}}, "forms": [{"form": "A", "P": {"neighbours_A": {"Mo": [2.72, 2.72, 2.72, 2.72, 2.72, 2.72, 2.72, 2.72, 3.14, 3.14, 3.14, 3.14, 3.14, 3.14]}, "next_atom_beyond_those_A": 4.45, "Voronoi_volume_A3": 15.5, "from_the_nearest_Mo_site_A": 0.0, "Bader_charge_e": -1.04}, "over_the_lowest_form_eV": {"r²SCAN": 0.0}}], "lowest_form_over_the_lowest_state_of_P_here_eV": {"r²SCAN": 0.0, "PBEsol": 0.0, "RPBE": 0.0}}, {"defect": "P in place of Mo, with one Mo vacancy", "searched": {"PET-MAD": {"starts": 25, "forms": 6, "paths": 16}, "r²SCAN": {"forms": 2, "paths": 2}}, "forms": [{"form": "A", "P": {"neighbours_A": {"Mo": [2.65, 2.65, 2.66, 2.78, 2.78, 2.79, 2.88, 2.99, 2.99, 3.0, 3.25, 3.25, 3.25]}, "next_atom_beyond_those_A": 4.29, "Voronoi_volume_A3": 17.2, "from_the_nearest_Mo_site_A": 0.19, "Bader_charge_e": -0.99}, "emptiest_Mo_site_before_it_was_emptied": {"neighbours_A": {"Mo": [2.73, 2.73, 2.73, 2.73, 2.73, 2.73, 2.73, 2.73, 3.15, 3.15, 3.15, 3.15, 3.15, 3.15]}, "next_atom_beyond_those_A": 4.46, "Voronoi_volume_A3": 15.6}, "nearest_atom_to_that_site_now_A": 2.54, "P_to_that_A": 2.54, "over_the_lowest_form_eV": {"r²SCAN": 0.0}}, {"form": "B", "P": {"neighbours_A": {"Mo": [2.66, 2.66, 2.66, 2.66, 2.76, 2.76, 2.77, 2.77, 3.12, 3.13, 3.13, 3.13, 3.23]}, "next_atom_beyond_those_A": 4.37, "Voronoi_volume_A3": 15.7, "from_the_nearest_Mo_site_A": 0.08, "Bader_charge_e": -1.08}, "emptiest_Mo_site_before_it_was_emptied": {"neighbours_A": {"Mo": [2.73, 2.73, 2.73, 2.73, 2.73, 2.73, 2.73, 2.73, 3.15, 3.15, 3.15, 3.15, 3.15, 3.15]}, "next_atom_beyond_those_A": 4.46, "Voronoi_volume_A3": 15.6}, "nearest_atom_to_that_site_now_A": 2.7, "P_to_that_A": 3.07, "over_the_lowest_form_eV": {"r²SCAN": 0.15}}], "lowest_form_over_the_lowest_state_of_P_here_eV": {"r²SCAN": 2.67, "PBEsol": 2.69, "RPBE": 2.44}, "main_hops": [{"hop": 1, "between_forms": ["A", "A"], "atoms_that_move_A": [["P", 2.36]], "P_at_the_top": {"neighbours_A": {"Mo": [2.58, 2.58, 2.58, 2.58, 2.58, 2.59]}, "next_atom_beyond_those_A": 3.43, "Voronoi_volume_A3": 18.7, "Bader_charge_e": -0.85}, "top_over_its_two_ends_eV": {"r²SCAN": [0.28, 0.28]}, "top_over_the_lowest_form_eV": {"r²SCAN": 0.28}}, {"hop": 2, "between_forms": ["A", "B"], "atoms_that_move_A": [["Mo", 2.67]], "Mo_at_the_top": {"neighbours_A": {"Mo": [2.62, 2.62, 2.72, 2.73, 2.74], "P": [2.62]}, "next_atom_beyond_those_A": 3.14, "Voronoi_volume_A3": 19.2, "Bader_charge_e": 0.23}, "top_over_its_two_ends_eV": {"r²SCAN": [1.37, 1.22]}, "top_over_the_lowest_form_eV": {"r²SCAN": 1.37}}], "lowest_route_in_any_direction": {"hops_in_a_repeat": 5, "repeat_A": 2.74, "highest_hop": 2, "migration_barrier_eV": {"r²SCAN": 1.37, "PBEsol": 1.21, "RPBE": 1.18}}}, {"defect": "P as an interstitial, or on a site beside an interstitial Mo atom", "searched": {"PET-MAD": {"starts": 39, "forms": 2, "paths": 25}, "r²SCAN": {"forms": 1, "paths": 1}}, "forms": [{"form": "A", "P": {"neighbours_A": {"Mo": [2.16, 2.16, 2.31, 2.31, 2.31, 2.31]}, "next_atom_beyond_those_A": 3.55, "Voronoi_volume_A3": 11.5, "from_the_nearest_Mo_site_A": 1.58, "Bader_charge_e": -1.06}, "over_the_lowest_form_eV": {"r²SCAN": 0.0}}], "lowest_form_over_the_lowest_state_of_P_here_eV": {"r²SCAN": 3.84, "PBEsol": 4.06, "RPBE": 3.55}, "main_hops": [{"hop": 1, "between_forms": ["A", "A"], "atoms_that_move_A": [["P", 1.57]], "P_at_the_top": {"neighbours_A": {"Mo": [2.19, 2.2, 2.2, 2.21, 2.74, 2.76, 2.78, 2.81]}, "next_atom_beyond_those_A": 3.65, "Voronoi_volume_A3": 12.1, "Bader_charge_e": -0.94}, "top_over_its_two_ends_eV": {"r²SCAN": [0.38, 0.38]}, "top_over_the_lowest_form_eV": {"r²SCAN": 0.38}}], "lowest_route_in_any_direction": {"hops_in_a_repeat": 2, "repeat_A": 3.15, "highest_hop": 1, "migration_barrier_eV": {"r²SCAN": 0.38, "PBEsol": 0.3, "RPBE": 0.31}}}], "at_the_boundary": [{"defect": "P on a site", "searched": {"PET-MAD": {"starts": 26, "forms": 10}, "r²SCAN": {"forms": 1}}, "forms": [{"form": "A", "P": {"height_A": 0.59, "neighbours_A": {"Mo": [2.44, 2.49, 2.52, 2.63, 2.64, 2.65, 2.78, 2.87, 2.94, 3.02, 3.16, 3.17]}, "next_atom_beyond_those_A": 4.02, "Voronoi_volume_A3": 14.3, "from_the_nearest_Mo_site_A": 0.15, "Bader_charge_e": -1.12}, "over_the_lowest_form_eV": {"r²SCAN": 0.0}}], "lowest_form_over_the_lowest_state_of_P_here_eV": {"r²SCAN": 0.0, "PBEsol": 0.0, "RPBE": 0.0}}, {"defect": "P in place of Mo, with one Mo vacancy", "not_calculated": "The learned potential put this defect's forms, and any routes that it found, over 1 eV above another's."}, {"defect": "P as an interstitial, or on a site beside an interstitial Mo atom", "searched": {"PET-MAD": {"starts": 225, "forms": 63, "paths": 731}, "r²SCAN": {"forms": 5, "paths": 5, "further_tops_looked_at": 43}}, "forms": [{"form": "A", "P": {"height_A": 0.61, "neighbours_A": {"Mo": [2.28, 2.36, 2.39, 2.47, 2.51, 2.57, 2.6, 2.86]}, "next_atom_beyond_those_A": 3.55, "Voronoi_volume_A3": 13.4, "from_the_nearest_Mo_site_A": 1.84, "Bader_charge_e": -1.17}, "over_the_lowest_form_eV": {"r²SCAN": 0.0}}, {"form": "B", "P": {"height_A": 1.84, "neighbours_A": {"Mo": [2.32, 2.34, 2.42, 2.57, 2.65, 2.69, 2.7, 2.76, 2.88]}, "next_atom_beyond_those_A": 3.09, "Voronoi_volume_A3": 13.3, "from_the_nearest_Mo_site_A": 0.62, "Bader_charge_e": -1.09}, "Mo_atom_farthest_off_a_site": {"height_A": 0.92, "neighbours_A": {"P": [2.32], "Mo": [2.48, 2.49, 2.5, 2.61, 2.72, 2.86, 2.93]}, "next_atom_beyond_those_A": 3.08, "Voronoi_volume_A3": 14.9, "from_the_nearest_Mo_site_A": 1.75}, "P_to_that_A": 2.32, "host_atoms_well_off_their_sites": 1, "over_the_lowest_form_eV": {"r²SCAN": 1.46}}, {"form": "C", "P": {"height_A": 0.87, "neighbours_A": {"Mo": [2.4, 2.4, 2.47, 2.48, 2.54, 2.68, 2.77, 2.94]}, "next_atom_beyond_those_A": 3.23, "Voronoi_volume_A3": 15.3, "from_the_nearest_Mo_site_A": 1.82, "Bader_charge_e": -1.08}, "host_atoms_well_off_their_sites": 1, "over_the_lowest_form_eV": {"r²SCAN": 2.76}}, {"form": "D", "P": {"height_A": 1.38, "neighbours_A": {"Mo": [2.26, 2.27, 2.29, 2.38, 2.48, 2.56, 2.79]}, "next_atom_beyond_those_A": 3.18, "Voronoi_volume_A3": 12.9, "from_the_nearest_Mo_site_A": 1.37, "Bader_charge_e": -1.04}, "host_atoms_well_off_their_sites": 1, "over_the_lowest_form_eV": {"r²SCAN": 3.03}}], "lowest_form_over_the_lowest_state_of_P_here_eV": {"r²SCAN": 0.09, "PBEsol": 0.19, "RPBE": 0.04}, "main_hops": [{"hop": 1, "between_forms": ["A", "A"], "atoms_that_move_A": [["P", 2.73]], "P_at_the_top": {"height_A": 0.64, "neighbours_A": {"Mo": [2.24, 2.26, 2.46, 2.6, 2.67, 2.72, 2.76, 2.81]}, "next_atom_beyond_those_A": 3.07, "Voronoi_volume_A3": 14.1, "Bader_charge_e": -1.07}, "top_over_its_two_ends_eV": {"r²SCAN": [0.41, 0.41]}, "top_over_the_lowest_form_eV": {"r²SCAN": 0.41}}, {"hop": 2, "between_forms": ["B", "D"], "atoms_that_move_A": [["P", 2.44], ["Mo", 1.75], ["Mo", 0.83]], "P_at_the_top": {"height_A": 1.35, "neighbours_A": {"Mo": [2.25, 2.3, 2.31, 2.38, 2.45, 2.61, 2.8, 2.85]}, "next_atom_beyond_those_A": 3.32, "Voronoi_volume_A3": 12.8, "Bader_charge_e": -1.06}, "top_over_its_two_ends_eV": {"r²SCAN": [1.68, 0.1]}, "top_over_the_lowest_form_eV": {"r²SCAN": 3.14}}, {"hop": 3, "between_forms": ["A", "C"], "atoms_that_move_A": [["Mo", 2.62], ["Mo", 2.33]], "Mo_at_the_top": {"height_A": 1.83, "neighbours_A": {"Mo": [2.4, 2.52, 2.65, 2.74, 2.8, 2.83, 3.03, 3.03], "P": [2.6]}, "next_atom_beyond_those_A": 3.28, "Voronoi_volume_A3": 16.4, "Bader_charge_e": 0.07}, "top_over_its_two_ends_eV": {"r²SCAN": [3.15, 0.39]}, "top_over_the_lowest_form_eV": {"r²SCAN": 3.15}}], "lowest_route_along_[-111]": {"hops_in_a_repeat": 1, "repeat_A": {"[-111]": 2.73, "[1-45]": 0.0}, "highest_hop": 1, "migration_barrier_eV": {"r²SCAN": 0.41, "PBEsol": 0.4, "RPBE": 0.39}}, "lowest_route_along_[1-45]": {"hops_in_a_repeat": 5, "repeat_A": {"[-111]": 0.91, "[1-45]": 6.81}, "highest_hop": 3, "migration_barrier_eV": {"r²SCAN": 3.15, "PBEsol": 3.1, "RPBE": 2.94}}}], "result": {"in the perfect crystal": {"carried_in_r²SCAN_by": "P in place of Mo, with one Mo vacancy", "activation_energy_eV": {"r²SCAN": 4.04, "PBEsol": 3.9, "RPBE": 3.62}}, "along [-111]": {"carried_in_r²SCAN_by": "P as an interstitial, or on a site beside an interstitial Mo atom", "activation_energy_eV": {"r²SCAN": 0.5, "PBEsol": 0.59, "RPBE": 0.43}}, "along [1-45]": {"carried_in_r²SCAN_by": "P as an interstitial, or on a site beside an interstitial Mo atom", "activation_energy_eV": {"r²SCAN": 3.24, "PBEsol": 3.29, "RPBE": 2.98}}, "segregation_energy_eV_negative_if_bound": {"r²SCAN": -1.67, "PBEsol": -1.55, "RPBE": -1.52}, "easiest_top_over_the_lowest_state_in_the_perfect_crystal_eV": {"r²SCAN": -1.17, "PBEsol": -0.96, "RPBE": -1.09}, "easiest_direction_less_the_perfect_crystal_eV": {"r²SCAN": -3.53, "PBEsol": -3.31, "RPBE": -3.19}, "agreement": "The methods agree on the sign. In r²SCAN, PBEsol and RPBE the activation energy is lower along the boundary. They span 0.34 eV, or 10% of the largest.", "with_the_segregation_energy_counted": {"about": "That difference plus the segregation energy is the change in the activation energy of the flux of P, while it's dilute and in equilibrium with the perfect crystal. A strongly bound one soon fills its sites, and then gains less.", "easiest_direction_less_the_perfect_crystal_eV": {"r²SCAN": -5.2, "PBEsol": -4.86, "RPBE": -4.71}, "agreement": "The methods agree on the sign. In r²SCAN, PBEsol and RPBE that flux has a lower activation energy along the boundary. They span 0.49 eV, or 9% of the largest."}, "log10_rates": {"about": "The common logarithm of (kT/h) exp(−E/kT), per second, with that activation energy as E. The prefactor is assumed, and entropies and correlation are left out, so it may be off by a few powers of ten.", "at_100_C": {"easiest direction": {"r²SCAN": 6.1, "PBEsol": 4.9, "RPBE": 7.1, "spread": 2.2}, "perfect crystal": {"r²SCAN": -41.7, "PBEsol": -39.8, "RPBE": -36.0, "spread": 5.7}}, "at_400_C": {"easiest direction": {"r²SCAN": 9.4, "PBEsol": 8.7, "RPBE": 9.9, "spread": 1.2}, "perfect crystal": {"r²SCAN": -17.1, "PBEsol": -16.1, "RPBE": -14.0, "spread": 3.1}}}}, "structures": {"of": "P as an interstitial, or on a site beside an interstitial Mo atom, at the boundary, relaxed in r²SCAN", "cell_A": [[7.2764, 6.8065, 0.0], [-6.3669, 6.8065, 0.0], [0.0, 0.0, 25.7458]], "boundary_at_z_A": 12.87, "symbols": "Mo Mo Mo Mo Mo Mo Mo Mo Mo Mo Mo Mo Mo Mo Mo Mo Mo Mo Mo Mo Mo Mo Mo Mo Mo Mo Mo Mo Mo Mo Mo Mo Mo Mo Mo Mo Mo Mo Mo Mo Mo Mo Mo Mo Mo Mo Mo Mo Mo Mo Mo Mo Mo Mo Mo Mo Mo Mo Mo Mo Mo Mo Mo Mo Mo Mo Mo Mo Mo Mo Mo Mo Mo Mo Mo Mo Mo Mo Mo Mo Mo Mo Mo Mo Mo Mo Mo Mo Mo Mo Mo Mo Mo Mo Mo Mo Mo Mo Mo Mo Mo Mo Mo Mo Mo Mo Mo Mo Mo Mo Mo Mo Mo Mo Mo Mo Mo Mo Mo Mo Mo Mo Mo Mo Mo Mo Mo Mo Mo Mo Mo Mo Mo Mo Mo Mo Mo Mo Mo Mo Mo Mo Mo Mo Mo Mo Mo Mo Mo Mo P", "lowest_form_A": [[-1.8, 7.96, 0.54], [-2.78, 10.48, 0.94], [-3.6, 8.12, 23.96], [-3.68, 12.5, 25.0], [1.83, 1.16, 0.54], [0.86, 3.67, 0.94], [0.04, 1.31, 23.96], [-0.04, 5.7, 25.0], [0.92, 7.96, 0.54], [-0.05, 10.48, 0.94], [-0.87, 8.12, 23.96], [-0.95, 12.5, 25.0], [3.65, 7.96, 0.54], [2.68, 10.48, 0.94], [1.86, 8.12, 23.96], [1.78, 12.5, 25.0], [6.38, 7.96, 0.54], [5.41, 10.48, 0.94], [4.58, 8.12, 23.96], [4.51, 12.5, 25.0], [-3.64, 12.82, 2.03], [-3.65, 8.52, 2.88], [-1.81, 10.91, 3.62], [-2.74, 13.35, 4.51], [-2.73, 8.99, 5.34], [-3.63, 11.42, 6.16], [-3.64, 7.05, 7.02], [-1.78, 9.48, 7.83], [-2.7, 11.93, 8.63], [-2.7, 7.54, 9.52], [-3.5, 9.93, 10.24], [-1.83, 12.38, 11.04], [-1.77, 7.94, 12.11], [-3.66, 12.44, 13.46], [-2.68, 9.87, 13.95], [-1.82, 7.54, 14.93], [-1.84, 11.88, 15.8], [-3.65, 9.48, 16.58], [-2.74, 7.06, 17.44], [-2.73, 11.42, 18.28], [-1.83, 9.01, 19.1], [-1.83, 13.38, 19.95], [-3.64, 10.96, 20.82], [-2.73, 8.55, 21.59], [-2.74, 12.89, 22.45], [-1.83, 10.52, 23.42], [-0.0, 6.01, 2.03], [-0.01, 1.71, 2.89], [1.82, 4.1, 3.62], [0.9, 6.54, 4.51], [0.9, 2.18, 5.35], [0.0, 4.61, 6.16], [-0.0, 0.25, 7.03], [1.83, 2.68, 7.85], [0.91, 5.11, 8.62], [0.92, 0.77, 9.54], [0.03, 3.16, 10.48], [1.82, 5.68, 10.97], [1.87, 1.16, 12.13], [-0.02, 5.57, 13.37], [0.78, 3.06, 14.22], [1.79, 0.73, 14.95], [1.8, 5.09, 15.84], [-0.06, 2.66, 16.63], [0.9, 0.24, 17.45], [0.9, 4.62, 18.29], [1.81, 2.2, 19.1], [1.81, 6.57, 19.95], [-0.0, 4.15, 20.82], [0.9, 1.74, 21.59], [0.9, 6.09, 22.45], [1.81, 3.72, 23.42], [-0.91, 12.82, 2.03], [-0.92, 8.52, 2.88], [0.92, 10.91, 3.62], [-0.01, 13.35, 4.52], [0.0, 8.99, 5.34], [-0.9, 11.42, 6.16], [-0.9, 7.06, 7.01], [0.91, 9.49, 7.89], [0.02, 11.9, 8.67], [0.02, 7.59, 9.53], [-0.85, 9.95, 10.5], [0.89, 12.38, 11.07], [0.97, 7.95, 12.14], [-0.96, 12.41, 13.4], [0.01, 9.9, 13.86], [0.88, 7.55, 14.92], [0.89, 11.88, 15.78], [-0.93, 9.48, 16.55], [-0.01, 7.06, 17.44], [-0.01, 11.42, 18.27], [0.9, 9.01, 19.09], [0.9, 13.37, 19.95], [-0.91, 10.96, 20.82], [-0.0, 8.55, 21.58], [-0.01, 12.89, 22.45], [0.9, 10.52, 23.42], [1.82, 12.82, 2.03], [1.81, 8.52, 2.88], [3.64, 10.91, 3.62], [2.72, 13.35, 4.52], [2.72, 9.0, 5.35], [1.82, 11.42, 6.17], [1.82, 7.07, 7.01], [3.64, 9.49, 7.91], [2.74, 11.9, 8.68], [2.75, 7.61, 9.53], [1.85, 9.95, 10.54], [3.6, 12.37, 11.07], [3.7, 7.94, 12.14], [1.79, 12.42, 13.4], [2.73, 9.92, 13.88], [3.61, 7.57, 14.94], [3.62, 11.89, 15.78], [1.79, 9.49, 16.54], [2.72, 7.06, 17.44], [2.72, 11.42, 18.27], [3.62, 9.01, 19.09], [3.63, 13.38, 19.95], [1.82, 10.96, 20.81], [2.72, 8.55, 21.58], [2.72, 12.89, 22.45], [3.63, 10.52, 23.42], [4.54, 12.82, 2.03], [4.54, 8.52, 2.89], [6.37, 10.91, 3.62], [5.44, 13.35, 4.52], [5.45, 8.99, 5.36], [4.55, 11.41, 6.17], [4.56, 7.07, 7.02], [6.37, 9.49, 7.9], [5.47, 11.9, 8.67], [5.47, 7.58, 9.57], [4.58, 9.95, 10.55], [6.33, 12.4, 11.04], [6.41, 7.93, 12.17], [4.54, 12.41, 13.39], [5.41, 9.9, 13.92], [6.32, 7.53, 14.97], [6.33, 11.9, 15.81], [4.51, 9.49, 16.55], [5.44, 7.04, 17.44], [5.44, 11.43, 18.28], [6.34, 9.01, 19.1], [6.36, 13.38, 19.95], [4.54, 10.96, 20.82], [5.45, 8.55, 21.59], [5.45, 12.89, 22.45], [6.35, 10.52, 23.42], [1.8, 3.67, 12.27]], "top_of_the_easiest_route_A": [[-1.8, 7.96, 0.54], [-2.78, 10.48, 0.94], [-3.6, 8.12, 23.96], [-3.68, 12.5, 25.0], [1.83, 1.16, 0.54], [0.86, 3.67, 0.94], [0.04, 1.31, 23.96], [-0.04, 5.7, 25.0], [0.92, 7.96, 0.54], [-0.05, 10.48, 0.94], [-0.87, 8.12, 23.96], [-0.95, 12.5, 25.0], [3.65, 7.96, 0.54], [2.68, 10.48, 0.94], [1.86, 8.12, 23.96], [1.78, 12.5, 25.0], [6.38, 7.96, 0.54], [5.41, 10.48, 0.94], [4.58, 8.12, 23.96], [4.51, 12.5, 25.0], [-3.66, 12.81, 2.03], [-3.66, 8.5, 2.88], [-1.84, 10.89, 3.61], [-2.77, 13.33, 4.51], [-2.76, 8.96, 5.32], [-3.66, 11.39, 6.14], [-3.67, 7.01, 7.0], [-1.82, 9.44, 7.82], [-2.75, 11.9, 8.6], [-2.74, 7.5, 9.51], [-3.69, 9.88, 10.08], [-1.88, 12.33, 11.02], [-1.84, 8.02, 12.08], [-3.67, 12.5, 13.45], [-2.63, 9.93, 14.33], [-1.78, 7.57, 14.98], [-1.79, 11.95, 15.84], [-3.64, 9.51, 16.65], [-2.7, 7.09, 17.46], [-2.7, 11.46, 18.3], [-1.8, 9.04, 19.12], [-1.8, 13.41, 19.95], [-3.62, 10.98, 20.83], [-2.72, 8.57, 21.6], [-2.73, 12.91, 22.46], [-1.82, 10.53, 23.43], [-0.02, 6.01, 2.03], [-0.03, 1.69, 2.88], [1.8, 4.08, 3.61], [0.87, 6.52, 4.51], [0.86, 2.15, 5.33], [-0.04, 4.59, 6.15], [-0.04, 0.2, 7.02], [1.75, 2.62, 7.77], [0.86, 5.07, 8.63], [0.88, 0.72, 9.52], [-0.05, 3.1, 10.47], [1.76, 5.52, 11.04], [1.83, 1.19, 12.17], [-0.03, 5.69, 13.42], [0.92, 3.16, 13.96], [1.82, 0.78, 14.97], [1.82, 5.13, 15.84], [-0.01, 2.73, 16.54], [0.92, 0.28, 17.44], [0.92, 4.65, 18.29], [1.82, 2.23, 19.11], [1.84, 6.6, 19.95], [0.01, 4.17, 20.82], [0.92, 1.76, 21.59], [0.91, 6.1, 22.46], [1.82, 3.72, 23.42], [-0.93, 12.81, 2.03], [-0.93, 8.5, 2.88], [0.89, 10.89, 3.61], [-0.04, 13.33, 4.51], [-0.03, 8.96, 5.33], [-0.93, 11.38, 6.15], [-0.94, 7.02, 7.01], [0.88, 9.45, 7.88], [-0.02, 11.87, 8.67], [-0.02, 7.53, 9.54], [-0.89, 9.92, 10.44], [0.86, 12.36, 11.07], [0.91, 7.95, 12.14], [-0.93, 12.4, 13.4], [0.08, 9.93, 13.89], [0.94, 7.61, 14.95], [0.93, 11.92, 15.79], [-0.85, 9.51, 16.64], [0.03, 7.09, 17.46], [0.03, 11.46, 18.29], [0.94, 9.04, 19.12], [0.92, 13.4, 19.95], [-0.89, 10.98, 20.82], [0.01, 8.57, 21.6], [0.0, 12.9, 22.45], [0.9, 10.53, 23.42], [1.8, 12.81, 2.03], [1.8, 8.5, 2.88], [3.62, 10.89, 3.62], [2.69, 13.32, 4.51], [2.69, 8.97, 5.35], [1.79, 11.38, 6.17], [1.78, 7.03, 7.02], [3.6, 9.46, 7.91], [2.7, 11.86, 8.68], [2.69, 7.53, 9.55], [1.8, 9.91, 10.53], [3.58, 12.35, 11.08], [3.65, 7.92, 12.14], [1.8, 12.46, 13.4], [2.77, 9.95, 13.83], [3.66, 7.62, 14.94], [3.65, 11.92, 15.78], [1.83, 9.54, 16.55], [2.75, 7.1, 17.45], [2.75, 11.46, 18.27], [3.65, 9.04, 19.09], [3.65, 13.4, 19.95], [1.84, 10.98, 20.82], [2.74, 8.57, 21.59], [2.73, 12.9, 22.45], [3.63, 10.53, 23.42], [4.53, 12.81, 2.03], [4.52, 8.51, 2.88], [6.34, 10.89, 3.61], [5.42, 13.33, 4.51], [5.41, 8.96, 5.35], [4.52, 11.38, 6.17], [4.51, 7.04, 7.02], [6.32, 9.46, 7.89], [5.43, 11.86, 8.68], [5.42, 7.52, 9.55], [4.53, 9.92, 10.53], [6.32, 12.34, 11.08], [6.38, 7.93, 12.12], [4.53, 12.5, 13.4], [5.49, 9.96, 13.83], [6.37, 7.59, 14.91], [6.38, 11.93, 15.79], [4.56, 9.54, 16.53], [5.49, 7.1, 17.44], [5.48, 11.46, 18.27], [6.37, 9.04, 19.09], [6.38, 13.4, 19.96], [4.56, 10.98, 20.81], [5.46, 8.57, 21.59], [5.46, 12.9, 22.45], [6.36, 10.53, 23.42], [3.02, 3.58, 12.23]]}, "run_times": ["search for forms and paths on the learned potential PET-MAD, 20 runs (127 to 151 atoms): 2 to 2,221 s each on 8 vCPUs (AMD EPYC, Intel Xeon).", "search for forms and paths on the learned potential PET-MAD, 2 runs (149 to 151 atoms): 3,444 to 3,601 s each on 16 vCPUs (AMD EPYC).", "force constants on the learned potential PET-MAD, from which DFT's optimiser starts, 6 runs (150 to 151 atoms): 43 to 139 s each on 8 vCPUs (AMD EPYC, Intel Xeon).", "r²SCAN relaxations of forms, paths and saddles in the DFT code, 12 runs (150 to 151 atoms): 13 to 220 s each on one H100.", "r²SCAN single point, with a search for lower electronic states, in the DFT code, 15 runs (127 to 151 atoms): 32 to 53 s each on one H100.", "PBEsol stresses of the perfect crystal, for its lattice, in the DFT code (1 atoms): 5 s on 16 vCPUs (AMD EPYC).", "PBEsol single point, with a search for lower electronic states, in the DFT code, 10 runs (127 to 151 atoms): 20 to 29 s each on one H100.", "RPBE stresses of the perfect crystal, for its lattice, in the DFT code (1 atoms): 4 s on 16 vCPUs (AMD EPYC).", "RPBE single point, with a search for lower electronic states, in the DFT code, 10 runs (127 to 151 atoms): 16 to 29 s each on one H100.", "r²SCAN single point, with a search for lower electronic states, in the DFT code, 2 runs (128 to 150 atoms): 265 to 811 s each on 16 vCPUs (AMD EPYC).", "PBEsol single point, with a search for lower electronic states, in the DFT code, 2 runs (128 to 150 atoms): 143 to 310 s each on 16 vCPUs (AMD EPYC).", "RPBE single point, with a search for lower electronic states, in the DFT code, 2 runs (128 to 150 atoms): 108 to 314 s each on 16 vCPUs (AMD EPYC).", "r²SCAN relaxations of forms, paths and saddles in the DFT code, 7 runs (127 to 129 atoms): 489 to 1,175 s each on 8 vCPUs (AMD EPYC 9755)."]}